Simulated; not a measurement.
{"formula": "Cu2CdGeTe2Se2", "space_group": "Fmm2", "property": "surface energy and work function", "of": {"face": "(0 1 0)", "terminations": ["CdGeSe2, with Te at 2.01 Å beneath it as cut", "Te, with 2 Cu at 0.10 Å beneath it as cut"]}, "method": {"name": "r²SCAN+rVV10 on a slab", "program": "dft", "known_error": "In our r²SCAN tests, work functions were 0.2 eV too low on average and up to 0.7 (37 faces of 16 crystals), and five elements' mean surface energies within 21% of measurement; compounds' are untested."}, "notes": ["The surface stress is rough: in our test on one face of a metal, it went from 0.8 to 1.9 N/m with the mesh and the thickness.", "The cut breaks 4.2 Cu–Se (2.42 Å), 2.1 Cd–Te (2.80 Å) and 2.1 Ge–Te (2.59 Å) bonds per nm², for the two new faces together.", "The slab's two sides differ, so its energy and stress are their means, and any pair of numbers is in the order of the terminations.", "The slab is bare and stoichiometric. A learned potential (PET-OMat) chose its cut and starting positions, from which r²SCAN+rVV10 relaxed it, with its middle held. A reconstruction may have been missed, and no other thickness was tried.", "The values leave out spin–orbit coupling.", "The remaining notes are on the crystal's structure and ground state.", "r²SCAN+rVV10 puts Cu's and Ag's filled d levels too high, so such a compound's gap is typically 0.6 to 1.1 eV too narrow, and can close."], "values": {"mean_surface_energy_J_per_m2": 0.53, "work_function_eV": [5.2, 5.37], "mean_tensile_surface_stress_averaged_over_directions_N_per_m": 1.0, "outer_atoms_move_out_from_slab_middle_A": [{"Cd": -0.46, "Ge": 0.29, "Se": 0.01}, {"Te": 0.42}]}, "structure": {"cell": {"a": 8.407, "b": 8.452, "c": 11.439}, "sites": [["Cu", "8b", 0.25, 0.25, 0], ["Cd", "4a", 0, 0, 0.2255], ["Ge", "4a", 0, 0, 0.732], ["Te", "8c", 0, 0.2381, 0.8752], ["Se", "8d", 0.2285, 0, 0.6016]], "relaxed_in": "r²SCAN+rVV10", "starting_structure": "a calculated one from the Open Quantum Materials Database", "slab": {"atoms": 24, "thickness_A": 12.7, "surface_cell": {"a": 7.1, "b": 7.1, "gamma": 107.4}}}, "ground_state": {"method": "r²SCAN+rVV10", "program": "dft", "energy_above_hull_meV_per_atom": 30, "magnetic_order": "none"}, "run_times": {"this_property": ["The learned potential PET-OMat, first guess at the structure, which DFT may not use (8 atoms): 9 s on 4 vCPUs (AMD EPYC).", "The learned potential PET-OMat, screening and relaxations of candidate slabs, 3 runs (at most 112 atoms): from 39 s (1 face) to 4.5 min (13 faces) on 16 vCPUs (AMD EPYC), summing to 6.5 min.", "r²SCAN+rVV10 relaxation in a fixed cell, 4 runs (cell with vacuum): from 61 s (24 atoms, 36 k-points, 5 steps) to 7.5 min (48 atoms, 24 k-points, 13 steps) on 16 vCPUs (AMD EPYC), summing to 14 min.", "r²SCAN+rVV10 single point, 7 runs: from 24 s (8 atoms, 1,024 k-points) to 3.1 min (48 atoms, 40 k-points, cell with vacuum) on 16 vCPUs (AMD EPYC), summing to 11 min.", "r²SCAN+rVV10 single point with band energies, 2 runs (cell with vacuum): 1.9 min (24 atoms, 100 k-points, bands at 38 k-points) and 4.0 min (48 atoms, 40 k-points, bands at 17 k-points) on 16 vCPUs (AMD EPYC).", "Together these used 9.9 vCPU-hours.", "These runs were for 4 cuts of its faces together."]}}